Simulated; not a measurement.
{"formula": "Fe2Pt3Ag", "space_group": "P4/mmm", "property": "electric field gradients and quadrupole couplings", "method": {"name": "r²SCAN", "program": "dft", "known_error": "These runs use the DFT code's usual PAW data, as the ground state did."}, "notes": ["The gradients are for atoms at rest. Vzz is the tensor's principal value of largest size. A site's number counts its element's sites in the structure's order.", "Spin–orbit coupling is left out, which can move the gradients at and beside Pt. In our tests it moved some heavy elements' by next to nothing, and Bi's in Bi₂Se₃ by over half.", "The gradients are those of the magnetic state, whose order, uneven filling of the orbitals or slight distortion can give a site a gradient or an asymmetry that the structure's symmetry forbids. Where it makes a site's atoms differ, the largest is given.", "The remaining notes are on the crystal's structure and ground state.", "r²SCAN puts the magnetic metals Cr, Fe and Co too low in energy beside many of their compounds, so one that has been made can seem unstable, most of all where that element is among its competing phases.", "r²SCAN can give a metal moments that are too large, or that the real one lacks, and can choose the wrong order."], "caution": "Some of these results are doubtful; see the notes after them.", "values": {"sites": {"Fe": {"Vzz_1e21_V_per_m2": 1.51, "asymmetry": 0.0}, "Pt1": {"Vzz_1e21_V_per_m2": 6.23, "asymmetry": 0.0, "Vzz_axis": "along c"}, "Pt2": {"Vzz_1e21_V_per_m2": 11.9, "asymmetry": 0.0, "Vzz_axis": "along c"}, "Ag": {"Vzz_1e21_V_per_m2": -1.7, "asymmetry": 0.0}}}, "structure": {"cell": {"a": 2.776, "c": 11.435}, "sites": [["Fe", "2g", 0, 0, 0.1605], ["Pt", "1c", 0.5, 0.5, 0], ["Pt", "2h", 0.5, 0.5, 0.3131], ["Ag", "1b", 0, 0, 0.5]], "relaxed_in": "r²SCAN", "starting_structure": "a calculated one from the Alexandria database"}, "ground_state": {"method": "r²SCAN", "program": "dft", "energy_above_hull_meV_per_atom": 18, "magnetic_order": "ferromagnetic", "kind_of_order_is_decided_in_this_method": false}, "notes_on_the_results": {"notes": ["By Löwdin's projections in the DFT code, Pt1's d orbitals hold 9.07 electrons, and dxy + dx²−y² − (dxz + dyz)/2 − dz² is −0.06, with z along the axis of Vzz; Pt2's d orbitals hold 9.11 electrons, and dxy + dx²−y² − (dxz + dyz)/2 − dz² is −0.06, with z along the axis of Vzz. These counts move charge from anions to cations, so they compare only between sites with like neighbours, and to about 0.03 electron. A positive imbalance makes Vzz more positive, but uneven p orbitals, which aren't counted, often outweigh it.", "The gradient at Pt1 and Pt2 is what is left of large parts that cancel.", "At Fe and Ag, a coarser mesh of k-points may change the gradient by up to a quarter, or by 0.04 × 10²¹ V/m² where it is small.", "We haven't compared a gradient at Pt1 and Pt2 with measurement, so the known error doesn't cover it.", "The remaining notes are on the crystal's structure and ground state.", "The magnetic order is undecided, since the lowest states are too close to rank with confidence."]}, "run_times": {"this_property": ["r²SCAN single point with electric field gradients (6 atoms, 4,410 k-points, spin-polarised): 42 s on 16 vCPUs (Intel Xeon).", "r²SCAN single point with electric field gradients on a coarser k-mesh as a check (6 atoms, 2,048 k-points, spin-polarised): 74 s on 4 vCPUs (Intel Xeon).", "r²SCAN single point (6 atoms, 1,568 k-points, spin-polarised): 79 s on 4 vCPUs (AMD EPYC).", "Together these used 21 vCPU-minutes."]}}